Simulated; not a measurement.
{"formula": "Sc2Ni", "space_group": "P-62m", "property": "plasma frequency and Fermi velocity", "method": {"name": "r²SCAN", "program": "The DFT code and BoltzTraP2 26.3.1", "known_error": "In our tests on 28 metals, its plasma frequencies missed the measured ones by 13% in the median and were mostly too high, most of all in the magnets Fe and FeSn, at 1.7 and 2.6 times the measured."}, "notes": ["BoltzTraP2 interpolated the bands from 112 irreducible k-points. The sums over the Fermi surface are at 300 K, without spin–orbit coupling. The plasma frequency is Drude's, unscreened. All electrons are taken to have one mean free path λ, which isn't calculated. Correlations that make electrons heavier are left out."], "caution": "The crystal's structure or ground state is in some doubt; see the notes after the results.", "values": {"plasma_frequency_eV": 2.33, "rms_fermi_velocity_1e5_m_per_s": 1.82, "resistivity_times_mean_free_path_1e-16_ohm_m2": 19.4, "lowest_plasma_frequency_eV": 1.39, "highest_plasma_frequency_eV": 3.53, "resistivity_times_mean_free_path_along_best_axis_1e-16_ohm_m2": 9.47, "resistivity_times_mean_free_path_along_worst_axis_1e-16_ohm_m2": 41.1}, "structure": {"cell": {"a": 6.614, "c": 4.461}, "sites": [["Sc", "3f", 0.4076, 0, 0], ["Sc", "3g", 0.7347, 0, 0.5], ["Ni", "1a", 0, 0, 0], ["Ni", "2d", "1/3", "2/3", 0.5]], "relaxed_in": "r²SCAN", "starting_structure": "a calculated one from the Alexandria database"}, "ground_state": {"method": "r²SCAN", "program": "dft", "energy_above_hull_meV_per_atom": 43, "magnetic_order": "none"}, "notes_on_the_results": {"notes": ["The plasma frequency is 1.39 eV in the ab plane and 3.53 along c, with a root mean square of 2.33. On their own k-mesh, these sums have 1.18 states per eV and atom at the Fermi level.", "The resistivity times λ is 41.1 × 10⁻¹⁶ Ω m² in the ab plane and 9.47 along c, with a harmonic mean of 19.4.", "The remaining notes are on the crystal's structure and ground state.", "The crystal lies 43 meV per atom above another structure of this formula, one built by analogy with a form of Sc₂Pt, in space group Pnma.", "Another structure of this formula, one from the Materials Project in space group Fd-3m, lies 27 meV per atom below the crystal."]}, "run_times": {"this_property": ["r²SCAN single point with band energies, 2 runs (9 atoms, 324 k-points): 26 s (bands at 48 k-points) and 38 s (bands at 112 k-points) on 4 vCPUs (Intel Xeon).", "r²SCAN single point with band energies (9 atoms, 324 k-points, bands at 320 k-points): 29 s on 16 vCPUs (Intel Xeon).", "BoltzTraP2, band interpolation and Boltzmann transport, 2 runs (9 atoms, 6 bands): 2 s (48 irreducible k-points) and 2 s (112 irreducible k-points) on 4 vCPUs (AMD EPYC).", "Together these used 12 vCPU-minutes."]}}